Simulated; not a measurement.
{"formula": "Ba2ZnSn", "space_group": "P2_1/m", "property": "Mössbauer parameters", "of": {"nucleus": "119Sn"}, "method": {"name": "r²SCAN", "program": "dft", "known_error": "In our tests its isomer shifts missed 27 measured ones by 0.12 mm/s on average, and its splittings were typically a quarter off, and too large for tin(II)."}, "notes": ["The parameters are for atoms at rest. Velocities are for the γ ray of 23.87 keV. The splitting has the sign of eQVzz, for the excited level's tabulated quadrupole moment Q of −132 mb (Stone, IAEA, INDC(NDS)-0833, 2021).", "The isomer shift is against CaSnO₃ or SnO₂, from the density at the nucleus by a straight line that is fitted to the measured shifts of 27 sites. How well it ranks similar crystals hasn't been tested.", "Spin–orbit coupling is left out, which can move the gradients at and beside Sn. In our tests it moved some heavy elements' by next to nothing, and Bi's in Bi₂Se₃ by over half."], "caution": "The crystal's structure or ground state is in some doubt; see the notes after the results.", "structure": {"cell": {"a": 7.096, "b": 4.823, "c": 9.502, "beta": 109.67}, "sites": [["Ba", "2e", 0.2117, 0.25, 0.4178], ["Ba", "2e", 0.2232, 0.25, 0.9397], ["Zn", "2e", 0.6145, 0.25, 0.778], ["Sn", "2e", 0.6388, 0.25, 0.2858]], "relaxed_in": "r²SCAN", "starting_structure": "a calculated one from the Alexandria database"}, "values": {"sites": {"Sn": {"isomer_shift_mm_per_s": 1.95, "quadrupole_splitting_mm_per_s": 0.53, "Vzz_1e21_V_per_m2": -5.84, "asymmetry": 0.76, "Vzz_axis": "at 86° to its shortest bond (to Zn)"}}}, "ground_state": {"method": "r²SCAN", "program": "dft", "energy_above_hull_meV_per_atom": 86, "magnetic_order": "none"}, "notes_on_the_results": {"notes": ["By Löwdin's projections, Sn's valence shell holds 1.46 s and 3.46 p electrons, of which the p orbital along the axis of Vzz holds 1.17 electrons, and the two across it 1.14 each on average. These counts move charge from anions to cations, so they compare only between sites with like neighbours, and to about 0.03 electron. In our tests an imbalance of under 0.2 electron followed the gradient poorly. In a few test crystals an s electron was worth about +3.6 mm/s of shift, and a p electron −0.4.", "The remaining notes are on the crystal's structure and ground state.", "The ground state's bands, in r²SCAN, touch or overlap only slightly, and that functional can close a real gap."]}, "run_times": {"this_property": ["r²SCAN single point with electric field gradients, 2 runs (8 atoms): 10 s (630 k-points) and 22 s (1,296 k-points) on 16 vCPUs (AMD EPYC).", "r²SCAN single point (8 atoms, 300 k-points): 23 s on 16 vCPUs (Intel Xeon).", "Together these used 15 vCPU-minutes."]}}